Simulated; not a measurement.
{"formula": "Pd2GaAl8", "space_group": "C2/m", "property": "relaxed structure and formation energy", "method": {"name": "r²SCAN", "program": "dft", "known_error": "On alloys and other crystals with few anions or none in our tests, it missed measured formation enthalpies by 0.05 eV per atom and volumes by 1.5% on average. Its competing phases and elements may have used any of our builds. Put on one zero, their energies agreed within 0.13 meV per atom in nine of ten, but about one magnetic run in fifty ended in another state."}, "notes": ["A learned potential took the relaxation's first steps, and DFT finished it. No distortion of lower symmetry was looked for, except any that an order of spins or orbitals brings, so the crystal may be unstable against one.", "The hull is built from a list of measured and predicted phases of these elements, in the same method. Most of those were relaxed by a learned potential and then loosely by DFT, which in a few left the potential's cell as it was.", "In our tests the cohesive energies of 22 transition metals missed by 0.4 eV per atom on average, and a compound carries its elements' errors in proportion.", "The states at the Fermi level are averaged over about 0.1 eV.", "A label such as Al1 counts that element's sites, in the structure's order.", "The formation energy is relative to fcc Pd (ferromagnetic in r²SCAN, unlike the real metal; the moments lower that metal by about 10 meV per Pd atom), α-Ga and fcc Al.", "Our list of phases has no other structure of this formula, so none was compared."], "structure": {"cell": {"a": 6.972, "b": 14.459, "c": 4.746, "beta": 132.64}, "sites": [["Pd", "4g", 0, 0.3442, 0], ["Ga", "2a", 0, 0, 0], ["Al", "4h", 0, 0.1023, 0.5], ["Al", "4i", 0.4418, 0, 0.6904], ["Al", "8j", 0.25, 0.3149, 0.7526]], "relaxed_in": "r²SCAN", "before_relaxation": {"source": "a calculated one from the Alexandria database", "space_group": "C2/m", "cell": {"a": 7.038, "b": 14.607, "c": 4.838, "beta": 133.34}, "sites": [["Pd", "4g", 0, 0.3448, 0], ["Ga", "2a", 0, 0, 0], ["Al", "4h", 0, 0.1011, 0.5], ["Al", "4i", 0.4521, 0, 0.7004], ["Al", "8j", 0.2499, 0.314, 0.7527]]}}, "values": {"formation_energy_eV_per_atom": -0.306, "energy_above_hull_meV_per_atom": 77, "cohesive_energy_eV_per_atom": 3.92, "band_gap_eV": 0.0, "states_at_fermi_level_per_eV_per_atom": 0.22, "unenhanced_sommerfeld_coefficient_mJ_per_K2_per_mol_of_atoms": 0.52, "density_g_per_cm3": 4.7, "volume_Å3_per_atom": 16.0, "magnetic_order": "none", "dimensions_of_bonding": 3, "is_polar": false, "nearest_neighbours_Å": {"Al–Al": 2.43, "Ga–Al": 2.56, "Pd–Al": 2.57}, "neighbours": {"Pd": "10 Al at 2.57 to 2.75 Å", "Ga": "12 Al at 2.56 to 3.09 Å [distorted icosahedron]", "Al1": "2 Pd at 2.68 Å, 2 Ga at 2.80 Å and 7 Al (4 at 2.95 and 3 at 2.96 Å)", "Al2": "6 Al (2 at 2.43 to 2.46 and 4 at 2.95 to 3.09 Å), 2 Ga at 2.56 and 3.09 Å and 2 Pd at 2.57 Å", "Al3": "7 Al (2 at 2.56 to 2.57 and 5 at 2.95 to 3.09 Å), 3 Pd (1 at 2.63, 1 at 2.71 and 1 at 2.75 Å) and 1 Ga at 2.97 Å"}, "lowest_mixture_of_other_formulas": [{"formula": "PdGaAl4", "space_group": "I4_1/amd", "share_of_atoms": 0.545, "formation_energy_eV_per_atom": -0.366, "structure_is_from": "Alexandria"}, {"formula": "Pd8Al21", "space_group": "I4_1/a", "share_of_atoms": 0.33, "formation_energy_eV_per_atom": -0.556, "structure_is_from": "the Materials Project"}, {"formula": "Al", "share_of_atoms": 0.125}], "energy_above_that_mixture_meV_per_atom": 77}, "notes_on_the_results": {"notes": ["No moments survive from a start with parallel spins."]}, "run_times": {"relaxation_and_ground_state": ["The learned potential PET-MAD, first guess at the structure, which DFT may not use (11 atoms): 10 s on 4 vCPUs (AMD EPYC).", "r²SCAN single point, 2 runs (11 atoms): 11 s (192 k-points, light settings) and 14 s (60 k-points, spin-polarised) on 4 vCPUs (AMD EPYC).", "r²SCAN single point, 2 runs (11 atoms): 6 s (540 k-points) and 7 s (192 k-points, spin-polarised, light settings) on 16 vCPUs (AMD EPYC).", "r²SCAN relaxation, 2 runs (11 atoms): 14 s (240 k-points, 7 steps) and 18 s (540 k-points, 5 steps) on 16 vCPUs (AMD EPYC).", "r²SCAN single point with band energies (11 atoms, 240 k-points, bands at 370 k-points): 10 s on 16 vCPUs (AMD EPYC).", "Together these used 17 vCPU-minutes."]}}